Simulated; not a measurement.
{"material": "P6₃/mmc La(0001) on I4/mcm V₅Si₃(110)", "family": "joints between two conductors", "design": {"substrate": "V5Si3", "film": "La", "fit": 1}, "method": "One abrupt interface between two stoichiometric slabs in vacuum, at 0 K, with the film strained to the substrate. Indices are on the axes of each space group's standard setting. Each crystal was relaxed beforehand in r²SCAN+rVV10 in VASP. The learned potential PET-MAD ranked its faces and endings, and with D3 chose the arrangement, and but for magnetic metals and some other magnets set the film's thinning and inner displacements and each slab's far face, which DFT holds as they are. r²SCAN+rVV10 in our DFT code (PAW, 480 eV, dipole correction) relaxed up to 6 Å on each side of the interface, and the same atoms of each slab alone, for up to three pairs of endings. The values are those of the pair with the highest work of separation less the cost of its two cuts, which is the potential's less what the bare slabs gain in DFT.", "check_against_measurements": {"summary": "The works were compared with published values for 30 pairs. The 6 pairs of solid elements, whose values rest on estimated surface energies, were 0.27 J/m² off (root mean square), but the 24 of a metal on a carbide, nitride or boride, mostly measured as liquid drops and then raised by 28% (the median by which the solid metals' calculated surface energies exceed their liquids' measured surface tensions), were 1.3 J/m² too high on average, and their differences hardly beat predicting none (1.15 against 1.26 J/m²). The work functions of 41 faces, nearly all of elements, were 0.31 eV off, and 0.11 eV too low on average. Works between other compounds, and the distance, are unchecked. About a fifth of the library was added after this comparison: most of its magnets, ordered alloys and semimetals, every crystal of over 24 atoms, and those with Pr, Nd or a noble gas.", "properties": {"work of separation": {"bar": "missed, with an error in a change of 1.18 J/m², against a bar of 0.45 and 1.44 for predicting no change", "least_change_taken_as_resolved": "1.45 J/m²"}, "contact potential": {"bar": "missed, with an error in a change of 0.41 eV, against a bar of 0.30 and 0.82 for predicting no change", "least_change_taken_as_resolved": "0.45 eV"}}}, "warnings": ["Nothing tests how far the two crystals would react in time, or whether this interface could be grown. Other faces, endings or oxygen contents can give very different values."], "caution": "Some of these results are doubtful; see the notes after them.", "substrate": {"formula": "V5Si3", "space_group": "I4/mcm", "lattice_lengths_A": [9.34, 9.34, 4.69], "face": "(110)", "cells_in_the_ending": 1, "outer_planes_before_relaxing": "Si, V₂Si at 1.0 Å, V₂ at 2.0 Å (the cut goes through a plane of Si₂, and leaves it partly filled, with Si)", "on_the_relaxed_bare_face": "each element's outermost atom lies at a depth of 0.0 Å for Si and 0.9 Å for V", "bare_work_function_eV": 4.78}, "film": {"formula": "La", "space_group": "P6_3/mmc", "lattice_lengths_A": [3.75, 3.75, 11.956], "face": "(0001)", "cells_in_the_ending": 1, "outer_planes_before_relaxing": "La, La at 3.0 Å", "note": "The lattice lengths are the unstrained crystal's, and the bare levels the strained film's.", "bare_work_function_eV": 3.36}, "fit": "10 cells of La(0001) on 4 of V₅Si₃(110), with [14-50] along [1-13], in 123.9 Å² and 168 atoms; the film is strained by +4.6% and −2.8% in the plane and −1.1% along its normal", "values": {"work_of_separation_J_per_m2": 3.04, "shortest_distance_across_A": 2.54, "contact_potential_eV": -1.43}, "standard_errors": {"work_of_separation_J_per_m2": 0.1, "contact_potential_eV": 0.34, "shortest_distance_across_A": 0.09}, "definitions": {"work_of_separation_J_per_m2": "The energy to part the interface into two relaxed slabs, with the film still strained.", "shortest_distance_across_A": "The shortest distance between an atom of the substrate and one of the film.", "contact_potential_eV": "The film's work function less the substrate's, on the bare faces that join.", "standard_errors": "Rough allowances for tied endings, a field in a slab, charge in r²SCAN's bands or a semimetal's gap on the k-mesh. They aren't statistical, and leave out the method's own error."}, "search": ["the learned potential PET-MAD, with D3's dispersion, relaxed 30 placings of 3 pairs of endings, and has a work of separation of 3.17 J/m² for this one", "V₅Si₃ ends, before relaxing and in one cell of its face, in Si, V₂Si at 1.0 Å, V₂ at 2.0 Å (the cut goes through a plane of Si₂, and leaves it partly filled, with Si)", "La ends, before relaxing and in one cell of its face, in La, La at 3.0 Å"], "other_endings": ["in the same DFT with V₅Si₃ ending in V₂Si, V₂ at 1.0 Å, V₂Si₂ at 2.3 Å, which ranks 0.09 J/m² behind: contact potential −0.75 eV and work of separation 2.84 J/m², with a bare work function of 4.11 eV for V₅Si₃ and La–V nearest across (its joined cell's furthest atom, of La, moved 1.18 Å)", "in the same DFT with V₅Si₃ ending in Si₂, V₂Si at 1.0 Å, V₂ at 2.0 Å, which ranks 0.19 J/m² behind: contact potential −1.49 eV and work of separation 2.74 J/m², with a bare work function of 4.85 eV for V₅Si₃ and La–Si nearest across (its joined cell's furthest atom, of La, moved 1.38 Å; less sure, for a rearranged joined cell and an unsettled relaxation)", "another pair of endings ties with the first, in this ranking or in the potential's alone, so its values could have come first"], "bonding": "shortest distance across 2.54 Å (La–V, the film's atom first); contacts within 1.17 times their covalent radii and 0.7 Å of both atoms' shortest: La–V 10.5 per nm² at 2.54–3.54 Å, La–Si 17.8 per nm² at 2.82–3.34 Å", "structure": {"cell_A": [[7.036, 6.604, 0.0], [-11.726, 6.604, 0.0], [0.0, 0.0, 38.4]], "symbols": "Si V V Si V V V V Si Si V V Si V V Si Si V V Si V V V V Si Si V V Si V V Si Si V V Si V V V V Si Si V V Si V V Si Si V V Si V V V V Si Si V V Si V V Si Si V V Si V V V V Si Si V V Si V V Si Si V V Si V V V V Si Si V V Si V V Si Si V V Si V V V V Si Si V V Si V V Si Si V V Si V V V V Si Si V V Si V V Si La La La La La La La La La La La La La La La La La La La La La La La La La La La La La La La La La La La La La La La La", "substrate_atoms": 128, "positions_from_the_learned_potential_A": [[-10.55, 6.6, 7.6], [-2.34, 11.24, 8.5], [-2.34, 8.56, 8.5], [-4.69, 9.9, 8.45], [-4.62, 7.59, 9.49], [-4.76, 12.22, 9.49], [-5.85, 9.92, 10.72], [-3.53, 9.89, 10.72], [-9.43, 5.48, 10.77], [-2.3, 7.73, 10.77], [-4.7, 12.23, 12.08], [-4.68, 7.59, 12.08], [-4.69, 9.91, 12.94], [-2.35, 8.58, 13.06], [-2.35, 11.23, 13.06], [-8.21, 6.6, 14.06], [-10.55, 6.6, 14.06], [-4.7, 11.23, 15.03], [-4.69, 8.59, 15.02], [-2.35, 9.91, 15.16], [-2.32, 7.59, 16.02], [-9.4, 5.64, 16.04], [-3.52, 9.92, 17.36], [-5.87, 9.89, 17.35], [-4.76, 12.1, 17.34], [-4.64, 7.71, 17.31], [-9.47, 5.64, 18.66], [-2.25, 7.55, 18.66], [-2.32, 9.9, 19.58], [-4.55, 8.6, 19.53], [-4.74, 11.16, 19.56], [-3.59, 6.52, 20.62], [-5.86, 6.6, 7.6], [-4.69, 4.64, 8.5], [2.35, 8.56, 8.5], [0.0, 9.9, 8.45], [0.07, 7.59, 9.49], [-7.1, 5.62, 9.49], [-1.16, 9.92, 10.72], [1.16, 9.89, 10.72], [-4.74, 5.48, 10.77], [2.39, 7.73, 10.77], [-7.05, 5.62, 12.08], [0.01, 7.59, 12.08], [-0.0, 9.91, 12.94], [2.35, 8.58, 13.06], [-4.69, 4.63, 13.06], [-3.52, 6.6, 14.06], [-5.86, 6.6, 14.06], [-7.04, 4.63, 15.02], [0.0, 8.59, 15.02], [-4.68, 3.3, 15.16], [2.37, 7.59, 16.02], [-4.71, 5.61, 16.02], [-5.84, 3.32, 17.37], [-1.17, 9.89, 17.34], [-7.08, 5.49, 17.31], [0.06, 7.72, 17.3], [-4.78, 5.64, 18.65], [2.46, 7.59, 18.62], [-4.63, 3.3, 19.64], [0.08, 8.67, 19.53], [-7.12, 4.59, 19.54], [1.04, 6.65, 20.43], [3.52, 6.6, 7.6], [4.69, 4.64, 8.5], [-7.03, 8.56, 8.5], [2.35, 3.3, 8.45], [-9.31, 7.59, 9.49], [2.28, 5.62, 9.49], [1.18, 3.32, 10.72], [-8.22, 9.89, 10.72], [4.64, 5.48, 10.77], [-6.99, 7.73, 10.77], [2.33, 5.62, 12.08], [-9.37, 7.59, 12.08], [2.34, 3.3, 12.94], [-7.04, 8.58, 13.06], [4.69, 4.63, 13.06], [5.86, 6.6, 14.06], [3.52, 6.6, 14.06], [2.34, 4.62, 15.03], [-9.38, 8.58, 15.05], [-7.05, 9.91, 15.16], [-7.03, 7.59, 16.02], [4.66, 5.62, 16.02], [3.52, 3.33, 17.38], [1.17, 3.28, 17.4], [2.26, 5.49, 17.33], [-9.32, 7.74, 17.39], [4.55, 5.62, 18.65], [-6.93, 7.56, 18.63], [-7.04, 9.88, 19.59], [-9.36, 8.64, 19.73], [2.35, 4.65, 19.61], [-8.11, 6.65, 20.58], [-1.17, 6.6, 7.6], [0.0, 4.64, 8.5], [0.0, 1.96, 8.5], [-2.34, 3.3, 8.45], [4.76, 7.59, 9.49], [-2.41, 5.62, 9.49], [-3.51, 3.32, 10.72], [-1.18, 3.28, 10.72], [-0.05, 5.48, 10.77], [0.05, 1.12, 10.77], [-2.36, 5.62, 12.08], [4.7, 7.59, 12.08], [-2.35, 3.3, 12.94], [0.0, 1.98, 13.06], [0.0, 4.63, 13.06], [1.17, 6.6, 14.06], [-1.17, 6.6, 14.06], [-2.35, 4.62, 15.03], [-2.33, 1.98, 15.03], [0.0, 3.3, 15.17], [0.04, 0.98, 16.03], [-0.03, 5.62, 16.02], [-1.16, 3.32, 17.39], [-3.52, 3.27, 17.37], [-2.43, 5.48, 17.34], [4.78, 7.71, 17.33], [-0.11, 5.62, 18.62], [0.11, 0.95, 18.74], [0.02, 3.3, 19.64], [-2.3, 2.05, 19.57], [-2.31, 4.61, 19.61], [5.77, 6.53, 20.51], [0.74, 2.42, 30.8], [-8.83, 7.95, 28.09], [-11.26, 6.41, 25.29], [-8.75, 8.09, 23.16], [-5.59, 12.33, 30.8], [-3.44, 11.25, 28.09], [-5.73, 9.58, 25.17], [-3.29, 11.72, 21.87], [-3.01, 2.42, 30.8], [-0.86, 1.34, 28.09], [3.75, 6.92, 24.95], [-0.24, 1.78, 22.35], [-5.12, 5.73, 30.8], [-2.97, 4.65, 28.09], [-5.5, 3.12, 25.16], [-2.88, 4.33, 22.64], [-7.23, 9.03, 30.8], [-5.08, 7.95, 28.09], [-7.27, 6.18, 25.12], [-5.64, 8.29, 21.91], [2.38, 5.73, 30.8], [4.54, 4.65, 28.09], [2.23, 3.44, 25.4], [4.46, 4.65, 22.28], [0.27, 9.03, 30.8], [2.43, 7.95, 28.09], [0.12, 6.72, 24.93], [3.09, 7.81, 21.94], [-8.87, 5.73, 30.8], [-6.72, 4.65, 28.09], [-2.18, 9.91, 25.01], [-6.13, 4.77, 21.96], [-1.37, 5.73, 30.8], [0.78, 4.65, 28.09], [-1.51, 3.39, 25.27], [0.79, 4.57, 22.36], [-3.48, 9.03, 30.8], [-1.33, 7.95, 28.09], [-3.69, 6.59, 24.82], [-1.36, 7.99, 21.87]], "relaxed_positions_A": [[-10.55, 6.6, 7.6], [-2.34, 11.24, 8.5], [-2.34, 8.56, 8.5], [-4.69, 9.9, 8.45], [-4.62, 7.59, 9.49], [-4.76, 12.22, 9.49], [-5.85, 9.92, 10.72], [-3.53, 9.89, 10.72], [-9.43, 5.48, 10.77], [-2.3, 7.73, 10.77], [-4.7, 12.23, 12.08], [-4.68, 7.59, 12.08], [-4.69, 9.91, 12.94], [-2.35, 8.58, 13.06], [-2.35, 11.23, 13.06], [-8.21, 6.6, 14.06], [-10.55, 6.6, 14.06], [-4.7, 11.24, 15.05], [-4.69, 8.58, 15.03], [-2.35, 9.91, 15.15], [-2.35, 7.59, 16.04], [-9.38, 5.63, 16.05], [-3.51, 9.93, 17.34], [-5.87, 9.9, 17.35], [-4.73, 12.12, 17.35], [-4.67, 7.72, 17.32], [-9.47, 5.65, 18.67], [-2.26, 7.56, 18.66], [-2.34, 9.91, 19.59], [-4.59, 8.61, 19.55], [-4.74, 11.16, 19.57], [-3.53, 6.53, 20.63], [-5.86, 6.6, 7.6], [-4.69, 4.64, 8.5], [2.35, 8.56, 8.5], [0.0, 9.9, 8.45], [0.07, 7.59, 9.49], [-7.1, 5.62, 9.49], [-1.16, 9.92, 10.72], [1.16, 9.89, 10.72], [-4.74, 5.48, 10.77], [2.39, 7.73, 10.77], [-7.05, 5.62, 12.08], [0.01, 7.59, 12.08], [-0.0, 9.91, 12.94], [2.35, 8.58, 13.06], [-4.69, 4.63, 13.06], [-3.52, 6.6, 14.06], [-5.86, 6.6, 14.06], [-7.04, 4.63, 15.03], [0.0, 8.58, 15.03], [-4.69, 3.3, 15.16], [2.36, 7.59, 16.03], [-4.69, 5.6, 16.04], [-5.85, 3.31, 17.36], [-1.18, 9.9, 17.34], [-7.05, 5.49, 17.33], [0.03, 7.72, 17.31], [-4.76, 5.65, 18.66], [2.47, 7.57, 18.6], [-4.65, 3.29, 19.62], [0.04, 8.69, 19.52], [-7.12, 4.61, 19.58], [1.06, 6.69, 20.44], [3.52, 6.6, 7.6], [4.69, 4.64, 8.5], [-7.03, 8.56, 8.5], [2.35, 3.3, 8.45], [-9.31, 7.59, 9.49], [2.28, 5.62, 9.49], [1.18, 3.32, 10.72], [-8.22, 9.89, 10.72], [4.64, 5.48, 10.77], [-6.99, 7.73, 10.77], [2.33, 5.62, 12.08], [-9.37, 7.59, 12.08], [2.34, 3.3, 12.94], [-7.04, 8.58, 13.06], [4.69, 4.63, 13.06], [5.86, 6.6, 14.06], [3.52, 6.6, 14.06], [2.34, 4.63, 15.03], [-9.38, 8.58, 15.05], [-7.04, 9.91, 15.16], [-7.04, 7.6, 16.05], [4.68, 5.61, 16.02], [3.52, 3.32, 17.36], [1.15, 3.28, 17.37], [2.27, 5.47, 17.33], [-9.35, 7.74, 17.39], [4.53, 5.62, 18.65], [-6.96, 7.55, 18.65], [-7.06, 9.88, 19.6], [-9.39, 8.66, 19.7], [2.37, 4.66, 19.63], [-8.16, 6.66, 20.62], [-1.17, 6.6, 7.6], [0.0, 4.64, 8.5], [0.0, 1.96, 8.5], [-2.34, 3.3, 8.45], [4.76, 7.59, 9.49], [-2.41, 5.62, 9.49], [-3.51, 3.32, 10.72], [-1.18, 3.28, 10.72], [-0.05, 5.48, 10.77], [0.05, 1.12, 10.77], [-2.36, 5.62, 12.08], [4.7, 7.59, 12.08], [-2.35, 3.3, 12.94], [0.0, 1.98, 13.06], [0.0, 4.63, 13.06], [1.17, 6.6, 14.06], [-1.17, 6.6, 14.06], [-2.35, 4.63, 15.04], [-2.33, 1.98, 15.04], [0.0, 3.3, 15.17], [0.02, 0.99, 16.03], [-0.02, 5.61, 16.03], [-1.16, 3.31, 17.37], [-3.52, 3.27, 17.35], [-2.41, 5.47, 17.35], [4.77, 7.71, 17.33], [-0.13, 5.64, 18.64], [0.1, 0.97, 18.74], [0.02, 3.33, 19.64], [-2.29, 2.03, 19.56], [-2.32, 4.57, 19.64], [5.76, 6.53, 20.53], [0.73, 2.37, 31.01], [-8.84, 7.89, 28.31], [-11.0, 6.65, 25.49], [-8.84, 8.19, 23.16], [-5.6, 12.27, 31.01], [-3.45, 11.19, 28.31], [-5.46, 9.97, 25.31], [-3.35, 11.76, 21.92], [-3.02, 2.37, 31.01], [-0.87, 1.28, 28.31], [4.12, 6.88, 25.34], [-0.27, 1.87, 22.31], [-5.13, 5.67, 31.01], [-2.98, 4.59, 28.31], [-5.12, 3.38, 25.34], [-2.72, 4.49, 22.75], [-7.24, 8.97, 31.01], [-5.09, 7.89, 28.31], [-6.98, 6.6, 25.36], [-5.6, 8.27, 21.86], [2.37, 5.67, 31.01], [4.52, 4.59, 28.31], [2.46, 3.63, 25.55], [4.47, 4.63, 22.32], [0.26, 8.97, 31.01], [2.41, 7.89, 28.31], [0.31, 6.87, 25.23], [3.1, 7.91, 21.98], [-8.88, 5.67, 31.01], [-6.73, 4.59, 28.31], [-1.78, 10.21, 25.32], [-6.02, 4.9, 21.89], [-1.38, 5.67, 31.01], [0.77, 4.59, 28.31], [-1.2, 3.45, 25.49], [0.87, 4.65, 22.41], [-3.49, 8.97, 31.01], [-1.34, 7.89, 28.31], [-3.43, 6.87, 25.09], [-1.27, 7.99, 21.89]], "largest_force_eV_per_A": 0.065}, "notes_on_the_results": {"warnings": ["The joined cell has rearranged, moving an atom of La in La by 1.3 Å, and another search could end elsewhere."]}, "run_times": ["structure search with the learned potential PET-MAD and D3 (168 atoms): 350 s on 16 vCPUs (AMD EPYC).", "r²SCAN+rVV10 relaxation of a slab in our DFT code, 4 runs (128 to 168 atoms): 150 to 2,329 s each on 16 vCPUs (AMD EPYC, Intel Xeon).", "r²SCAN+rVV10 single point of a slab in our DFT code (168 atoms): 379 s on 60 vCPUs (Intel Xeon).", "r²SCAN+rVV10 single point of a slab in our DFT code, 3 runs (128 atoms): 151 to 320 s each on 16 vCPUs (AMD EPYC, Intel Xeon).", "r²SCAN+rVV10 relaxation of a slab in our DFT code, 6 runs (40 to 168 atoms): 773 to 4,976 s each on 16 vCPUs (AMD EPYC).", "r²SCAN+rVV10 single point of a slab in our DFT code (40 atoms): 257 s on 16 vCPUs (Intel Xeon).", "r²SCAN+rVV10 single point of a slab in our DFT code, 2 runs (168 atoms): 1,147 to 1,186 s each on 60 vCPUs (Intel Xeon)."]}